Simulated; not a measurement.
{"formula": "Ag3Au2Sn", "space_group": "Fddd", "property": "orbital make-up of the electronic states", "method": {"name": "r²SCAN, with Löwdin's projections of the states", "program": "our DFT code", "known_error": "In our tests on 61 crystals, our DFT code and VASP agreed within 0.05 eV on a centre and 1 point on a share nine times in ten, but another choice of orbitals often changes a share by 10 to 60% of itself, and typically moves a centre by 0.1 eV, or by 0.3 for an early metal's d and 0.7 for a metal's p."}, "notes": ["Our DFT code projects the states on free atoms' orbitals, made orthogonal by Löwdin's method, and our own script averages over energy, so counts and shares are approximate.", "A shell's centre is the mean energy of the middle 80% of its filled states, over all its element's atoms, and its marks are the means around their 10% and 90% points. Its count includes its share of the bonds, so a formally empty shell has one too.", "Energies are from the Fermi level, and states are counted down to −12 eV, or −17 for Sn 5s and Sn 5p. A shell may have gaps between its marks, so its centre is a mean and needn't be a level. Weight in a distant band can pull a mark far out, and the centre too.", "Densities of states are of both spins, and are converged to about 5%, except beside narrow peaks and in dips. Those at the Fermi level are averaged over about 0.1 eV, so beside a steep edge they take in its tail.", "These states are calculated without spin–orbit coupling, which would split Au 5d and Sn 5p."], "caution": "Some of these results are doubtful; see the notes after them.", "values": {"filled_shells": {"Ag 4d": {"electrons_per_atom": 9.8, "centre_eV": -4.95, "lower_mark_eV": -6.3, "upper_mark_eV": -3.5}, "Au 5d": {"electrons_per_atom": 9.8, "centre_eV": -4.55, "lower_mark_eV": -6.2, "upper_mark_eV": -3.0}, "Sn 5s": {"electrons_per_atom": 1.7, "centre_eV": -7.57, "lower_mark_eV": -9.8, "upper_mark_eV": -1.5}, "Sn 5p": {"electrons_per_atom": 3.1, "centre_eV": -3.8, "lower_mark_eV": -6.9, "upper_mark_eV": -0.6}}, "states_at_the_fermi_level_per_eV_per_atom": 0.26, "mean_states_per_eV_per_atom_in_ranges_from_the_fermi_level": {"−1.5 to 0 eV": 0.3, "−0.3 to 0 eV": 0.27, "0 to 0.3 eV": 0.27, "0 to 1.5 eV": 0.27}, "shares_at_the_fermi_level_percent": {"Sn 5p": 30, "Ag 4d": 9, "Au 5d": 9, "Sn 5s": 6, "the rest": 48}, "states_at_the_fermi_level_per_eV_per_atom_of_its_element": {"Ag 4d": 0.046, "Au 5d": 0.068, "Sn 5s": 0.087, "Sn 5p": 0.47}}, "structure": {"origin_choice": 2, "cell": {"a": 5.979, "b": 8.12, "c": 18.079}, "sites": [["Ag", "8a", 0.125, 0.125, 0.125], ["Ag", "16g", 0.125, 0.125, 0.4589], ["Au", "16g", 0.125, 0.125, 0.292], ["Sn", "8b", 0.125, 0.125, 0.625]], "relaxed_in": "r²SCAN", "starting_structure": "a calculated one from the Alexandria database"}, "ground_state": {"method": "r²SCAN", "program": "our DFT code", "energy_above_hull_meV_per_atom": 49, "magnetic_order": "none"}, "notes_on_the_results": {"notes": ["Within 1.5 eV of the Fermi level the density of states, per eV and atom and averaged over about 0.1 eV, is highest (0.33) at −1.20 eV. Within 1.5 eV of the Fermi level it is lowest (0.25) at +0.70 eV.", "The rest of the states lies in shells that aren't named, such as most elements' outer s, or in no orbital, as between the atoms. At the Fermi level it is so large that the named shells are a poor description. Most metals' empty p shells aren't projected on, so their neighbours' counts and shares take in part of that weight."]}, "run_times": {"this_property": ["Our DFT code, r²SCAN single point with density of states (12 atoms, 8×8×8 k-mesh, 14×14×14 k-mesh for the density of states): 43 s on 16 vCPUs (AMD EPYC)."]}}